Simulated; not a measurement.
{"formula": "InSbS3", "space_group": "Pnma", "property": "band gap", "method": {"name": "HSE06, without phonons or spin–orbit coupling, but for the values that name the coupling", "program": "dft", "known_error": "In our tests on 150 semiconductors to which it gave 1 to 4 eV, HSE06 missed the measured gap by 0.3 eV on average, and was up to about 1 eV too narrow in ionic ones."}, "notes": ["HSE06's band edges were sought on its k-mesh, at points where the ground state's bands lie at or near their edges, and where its own levels pointed to a narrower gap. So a place that symmetry doesn't fix is usually taken from those bands, and is only rough.", "The change that spin–orbit coupling makes to the gap is from HSE06 made self-consistent with it.", "Coordinates of k are in the reciprocal axes of the conventional cell."], "caution": "The crystal's structure or ground state is in some doubt; see the notes after the results.", "structure": {"cell": {"a": 9.325, "b": 3.824, "c": 13.277}, "sites": [["In", "4c", 0.1526, 0.25, 0.0438], ["Sb", "4c", 0.0268, 0.25, 0.6505], ["S", "4c", 0.001, 0.25, 0.8833], ["S", "4c", 0.1587, 0.25, 0.484], ["S", "4c", 0.3095, 0.25, 0.2082]], "relaxed_in": "r²SCAN+rVV10", "starting_structure": "a calculated one from the Materials Project"}, "values": {"band_gap_eV": 2.13, "gap_type": "indirect", "valence_top_at": "near k = (0.22, 0.12, 0)", "conduction_bottom_at": "Γ", "least_direct_gap_eV": 2.28, "least_direct_gap_at": "Γ", "band_gap_with_spin_orbit_eV": 2.1, "least_direct_gap_with_spin_orbit_eV": 2.24}, "ground_state": {"method": "r²SCAN+rVV10", "program": "dft", "energy_above_hull_meV_per_atom": 0, "band_gap_eV": 1.66, "band_gap_with_spin_orbit_eV": 1.63, "magnetic_order": "none"}, "notes_on_the_results": {"notes": ["At their nearest, the two edges' k-points lie 0.25 Å⁻¹ apart.", "The remaining notes are on the crystal's structure and ground state.", "Learned potentials relaxed some other structures of this formula and put them higher, and DFT didn't calculate them, so one may still be lower."]}, "run_times": {"this_property": ["HSE06 single point with band energies, 2 runs (20 atoms): 89 s (10 k-points, bands at 1 k-point) and 4.6 min (24 k-points, bands at 3 k-points) on 16 vCPUs (AMD EPYC).", "HSE06+SOC single point with band energies (20 atoms, 10 k-points, bands at 1 k-point): 8.2 min on 32 vCPUs (AMD EPYC).", "Together these used 6.0 vCPU-hours."]}}